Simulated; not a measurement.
{"film": "amorphous In–Ga–Zn oxide (In:Ga:Zn = 1:4:1)", "defect": "an oxygen vacancy", "method": "Plane-wave PAW DFT in VASP 6.6.1, with the potentials In_d, Ga_d_GW, Zn, O and H, at 450 eV, in a periodic amorphous cell of about 72 metal atoms, made self-consistent at the one k-point (¼, ¼, ¼). Each run begins with a rough one in PBEsol, which in a charged cell gives a BRMIX warning, as it starts from neutral atoms. Every run is a single point at a structure that r²SCAN relaxed in our DFT code, in a cell that a learned potential had quenched. A defect's structure is a minimum from a search about one site. It needn't be the lowest there, nor its charge the stable one. The cell has one defect for about 100 O, and a uniform background cancels any charge. Its O are matched to the perfect film's by the least movement, which also names any vacant site, and a distance from the defect is from the nearest of that site and its H. The O K edge is the absorption of X-rays by one O's 1s electron, in the dipole approximation, as the mean of three polarisations. The cell is made self-consistent, without spin, with a whole 1s electron or half of one taken from that O and from the cell, in the meta-GGA r²SCAN or LAK. With that density held, the empty levels are found at four special k-points. A line's energy is its level, plus the cost in total energy of the whole hole in the same functional, plus one constant for each method, which puts crystalline ZnO's highest peak at 537.6 eV, the median of seven published spectra, which span 1.1 eV. Lines are Gaussians, 1 eV wide at half height, and there are no vibrations or excitations of a second electron. Everything is for 528 to 548 eV. The edge is where the cross-section first reaches 0.25 Mb, the mean energy is weighted by it, and a peak is a maximum that stands out by 3% of the highest. An initial-state shift is the depth of r²SCAN's 1s level with no hole, less the mean in the perfect cell. For that, the levels of the half of the atoms that lie furthest from the defect are aligned with the perfect cell's. The O is the hydroxyl's, or at a vacancy the one within 4 Å whose level the vacancy changes most, up or down. It's compared with the O at the same site of the perfect film. A film's spectrum would be the mean over all its O. The initial-state shifts aren't corrected for the charged defect's periodic images or background. In, Ga and Zn count as bonded to O within 2.65, 2.35 and 2.5 Å, and to H within 2.45, 2.2 and 2.25, and H to O within 1.3.", "film's_making": "The film is modelled by 8 cubic, periodic and stoichiometric cells of 174 atoms, with no surface and no hydrogen of their own. A learned potential cooled each from a melt, at 10 K/ps from 1,900 to 700 K, at no pressure. r²SCAN relaxed the cells to zero pressure, though a cube keeps a shear stress of about 1 GPa, and aged them: it put a vacancy (neutral, and +2) or a proton at each O, or a hydride beside each metal atom, relaxed, undid that and relaxed again, and kept any form that was over 0.04 eV lower with no O–O or metal–metal bond. A wider search can still find lower ones. A sputtered or ALD film isn't made so, and its structure may differ.", "known_errors": "At three sites in r²SCAN with a whole hole, a 3×3×3 mesh in place of the four k-points changed the cross-section by 1% on average, and moved the edge and peaks by at most 0.1 eV, though a faint peak can come or go. No larger cell was tried, and no second code has repeated a spectrum.", "lab_check": "Six measured peaks of crystalline β-Ga₂O₃, In₂O₃ and Mg(OH)₂ were compared with our nearest ones. On the scale that we had fixed beforehand, from the highest peaks of ZnO and MgO, r²SCAN's with a whole hole were 1.0 eV off on average, or 30% of the peaks' spacing, which misses our bar of 15%. That matched different peaks of MgO, so after seeing the spectra we set the scale here on ZnO alone. On it the miss is 0.5 eV (15%) with a whole hole in either functional, which is no fresh test. Half a hole does as well on the oxides, but gives no separate first peak in the hydroxide. The heights weren't checked, and we found no measured spectrum of a film like these or of a defect.", "series": "O K edges: oxygen vacancies in amorphous In–Ga–Zn oxide (In:Ga:Zn = 1:4:1)", "cell": {"name": "cell 3, site 72", "atoms_with_no_defect": "In12 Ga48 Zn12 O102", "side_Å": 12.95, "film's_density_g/cm³": 5.53}, "charge": "+2", "metals_about_the_vacant_site_in_the_perfect_film": "Ga2Zn", "atoms_within_4_Å_of_the_defect_or_described_below,_by_their_numbers_in_this_cell,_xyz_in_Å": "the vacant site: 0.00 0.00 0.00; O 164: 0.72 0.39 1.45; Ga 54: -0.83 -0.68 1.55; Zn 60: 2.08 0.10 0.20; O 132: 1.52 0.55 -1.79; Ga 13: -0.05 -0.16 -2.62; O 72: 0.18 -1.97 -1.88; O 101: -1.77 -2.08 0.68; O 83: -1.96 0.57 2.16; O 98: -0.83 1.64 -2.75; O 138: -0.13 -1.95 2.68; O 154: -1.91 -0.79 -2.66; Ga 37: 0.94 1.68 2.76; O 87: 2.94 -1.63 -0.21; Ga 47: 1.77 -2.64 -1.27; In 8: 1.23 2.59 -2.31; O 89: 0.08 3.64 -0.94; O 158: -3.11 2.10 -0.49; O 112: 1.14 -3.66 0.23; O 129: 0.17 3.22 2.09; O 109: 3.72 1.01 -0.18; Ga 41: -3.17 1.81 1.36; Ga 58: -1.45 -2.60 -2.56", "about_this_form": ["The film doesn't go back once this defect is undone, so its changes include a lasting rearrangement."], "O": "atom 132", "is": "the most changed O within 4 Å", "neighbours_(and_how_many_O_each_metal_has)": "Ga at 1.91 Å (5 O), Zn at 2.12 Å (4 O), In at 2.12 Å (5 O), In at 2.37 Å (6 O)", "from_the_defect_Å": 2.41, "in_the_perfect_film": "Ga at 1.91 Å (5 O), In at 2.06 Å (5 O), In at 2.16 Å (6 O)", "moved_from_there_Å": 0.35, "initial-state_shift_in_r²SCAN_eV": 0.18, "of_which_the_change_from_the_perfect_film_eV": 0.73, "absorption_in_the_perfect_film": {"cross-section_in_Mb_at_every_0.5_eV_from_528_eV": {"r²SCAN, whole hole": "0.00 0.00 0.00 0.00 0.00 0.02 0.08 0.19 0.39 0.60 0.79 0.87 0.83 0.79 0.66 0.59 0.62 0.64 0.72 0.80 0.82 0.88 0.90 0.73 0.58 0.54 0.54 0.49 0.42 0.41 0.40 0.35 0.28 0.26 0.26 0.28 0.30 0.32 0.35 0.37 0.39", "r²SCAN, half a hole": "0.00 0.00 0.00 0.00 0.02 0.05 0.12 0.24 0.37 0.53 0.75 0.84 0.87 0.85 0.72 0.67 0.66 0.68 0.79 0.88 0.94 1.10 1.10 0.91 0.77 0.74 0.73 0.63 0.58 0.56 0.51 0.42 0.36 0.33 0.33 0.34 0.35 0.36 0.38 0.41 0.43", "LAK, whole hole": "0.00 0.00 0.00 0.00 0.00 0.03 0.09 0.21 0.40 0.59 0.78 0.85 0.82 0.79 0.66 0.59 0.60 0.61 0.70 0.77 0.77 0.84 0.85 0.68 0.55 0.52 0.53 0.49 0.43 0.40 0.38 0.34 0.28 0.26 0.26 0.28 0.31 0.32 0.34 0.37 0.38"}, "peaks_in_eV_(and_Mb)": {"r²SCAN, whole hole": "533.4 (0.88), 538.8 (0.91)", "r²SCAN, half a hole": "534.1 (0.88), 538.7 (1.14)", "LAK, whole hole": "533.4 (0.85), 538.8 (0.87)"}, "edge_eV": {"r²SCAN, whole hole": 531.66, "r²SCAN, half a hole": 531.55, "LAK, whole hole": 531.62}, "mean_energy_eV": {"r²SCAN, whole hole": 538.47, "r²SCAN, half a hole": 538.74, "LAK, whole hole": 538.45}}, "absorption_with_the_defect": {"cross-section_in_Mb_at_every_0.5_eV_from_528_eV": {"r²SCAN, whole hole": "0.00 0.00 0.00 0.00 0.00 0.00 0.02 0.09 0.26 0.53 0.80 0.96 0.99 1.00 1.01 0.84 0.74 0.73 0.71 0.67 0.69 0.77 0.74 0.64 0.56 0.49 0.44 0.42 0.41 0.44 0.42 0.37 0.33 0.32 0.33 0.35 0.35 0.32 0.32 0.35 0.39", "r²SCAN, half a hole": "0.00 0.00 0.00 0.00 0.00 0.02 0.06 0.16 0.31 0.49 0.66 0.84 0.95 1.07 1.09 0.96 0.90 0.89 0.84 0.81 0.94 1.00 0.91 0.78 0.71 0.65 0.58 0.55 0.57 0.57 0.51 0.44 0.41 0.40 0.41 0.41 0.37 0.36 0.39 0.42 0.43", "LAK, whole hole": "0.00 0.00 0.00 0.00 0.00 0.01 0.03 0.11 0.31 0.58 0.80 0.92 0.98 1.02 0.98 0.81 0.73 0.69 0.64 0.61 0.67 0.74 0.68 0.59 0.54 0.49 0.43 0.41 0.40 0.42 0.40 0.36 0.32 0.31 0.33 0.35 0.34 0.31 0.32 0.36 0.39"}, "peaks_in_eV_(and_Mb)": {"r²SCAN, whole hole": "534.8 (1.03), 538.6 (0.78), 545.7 (0.36)", "r²SCAN, half a hole": "534.8 (1.11), 538.4 (1.01), 542.2 (0.58)", "LAK, whole hole": "534.6 (1.03), 538.5 (0.74), 545.6 (0.35)"}, "edge_eV": {"r²SCAN, whole hole": 531.99, "r²SCAN, half a hole": 531.83, "LAK, whole hole": 531.87}, "mean_energy_eV": {"r²SCAN, whole hole": 538.42, "r²SCAN, half a hole": 538.7, "LAK, whole hole": 538.38}}, "change_from_the_perfect_film_eV": {"edge": {"r²SCAN, whole hole": 0.33, "r²SCAN, half a hole": 0.28, "LAK, whole hole": 0.26}, "mean energy": {"r²SCAN, whole hole": -0.04, "r²SCAN, half a hole": -0.04, "LAK, whole hole": -0.07}}, "run_times": ["r²SCAN ground state, with core levels and field gradients, in VASP, 2 runs (173 to 174 atoms): 761 to 838 s each on 16 vCPUs (AMD EPYC).", "r²SCAN single point with a core hole, and its absorption at that density, in VASP, 2 runs (173 to 174 atoms): 2,057 to 3,105 s each on 16 vCPUs (AMD EPYC, Intel Xeon).", "r²SCAN single point with half a core hole, and its absorption at that density, in VASP, 2 runs (173 to 174 atoms): 2,443 to 2,748 s each on 16 vCPUs (AMD EPYC).", "LAK single point with a core hole, and its absorption at that density, in VASP, 2 runs (173 to 174 atoms): 2,174 to 2,314 s each on 16 vCPUs (AMD EPYC, Intel Xeon).", "LAK ground state, with core levels and field gradients, in VASP, 2 runs (173 to 174 atoms): 820 to 938 s each on 16 vCPUs (AMD EPYC, Intel Xeon)."]}